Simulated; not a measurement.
{"material": "amorphous Hf₆₁Ba₃₉ oxide", "nominal_atomic_percent": {"Ba": 14.94, "Hf": 23.37, "O": 61.69}, "how_its_cells_were_made": "The learned potential PET-MAD-S 1.6 cooled 6 melts of about 100 atoms (starting temperature 4400 to 4500 K) at 97 to 99 K/ps, with its pressure corrected to DFT's, to 45% of their starting temperature, and then to 300 K in a few ps. VASP, in r²SCAN+rVV10 without spin, then relaxed each glass's atoms and volume at 0 K. Springs kept the hot anions from pairing. So fast a quench leaves more disorder than a real glass has, and the composition may really crystallise or unmix.", "cell": "Number 3 of 6. One cell's values scatter about the glass's.", "atoms_in_the_cell": {"Ba": 15, "Hf": 23, "O": 61}, "structure": {"method": "A learned potential's quench, last relaxed in r²SCAN+rVV10 by our DFT code.", "cubic_cell_side_angstrom": 11.654, "positions_angstrom": {"Ba": [[8.34, 9.06, 3.03], [4.68, 2.93, 3.37], [9.11, 2.56, 7.86], [8.08, 1.02, 4.6], [4.56, 10.63, 4.15], [2.54, 10.6, 0.55], [9.37, 6.21, 10.94], [1.13, 3.62, 8.95], [5.77, 8.9, 11.26], [10.99, 9.39, 0.74], [10.18, 6.13, 6.23], [5.05, 3.02, 7.28], [9.64, 4.13, 2.57], [2.81, 6.1, 6.39], [0.17, 9.72, 5.14]], "Hf": [[6.73, 8.65, 6.13], [8.4, 11.02, 10.41], [0.68, 6.58, 3.1], [6.29, 11.25, 7.42], [6.29, 5.77, 4.82], [7.2, 3.29, 10.83], [9.11, 8.93, 8.19], [3.16, 10.09, 7.66], [4.19, 5.96, 10.12], [7.0, 6.0, 8.08], [0.25, 3.19, 5.2], [1.67, 6.5, 0.14], [1.42, 3.73, 1.43], [3.57, 7.37, 2.39], [6.55, 0.65, 1.01], [10.32, 1.92, 11.23], [0.84, 7.9, 9.0], [2.29, 0.95, 6.1], [4.07, 3.05, 11.41], [4.53, 0.46, 9.84], [6.41, 5.59, 1.48], [11.48, 11.18, 9.06], [11.21, 0.91, 3.05]], "O": [[11.14, 9.21, 7.96], [0.66, 2.85, 3.0], [0.28, 5.15, 4.48], [6.27, 0.61, 2.9], [0.27, 3.0, 11.65], [7.19, 9.44, 8.02], [7.63, 5.11, 6.27], [8.02, 1.38, 11.21], [5.39, 4.77, 11.38], [4.92, 11.62, 0.18], [10.3, 11.48, 10.99], [4.79, 4.64, 5.3], [3.1, 2.6, 1.42], [4.28, 9.15, 2.08], [3.77, 4.8, 8.62], [1.49, 11.56, 7.87], [2.34, 5.5, 2.12], [8.79, 8.46, 6.2], [6.53, 11.41, 9.5], [1.57, 7.97, 1.49], [0.03, 5.52, 1.33], [0.69, 1.0, 4.94], [10.79, 7.79, 3.39], [0.78, 9.89, 10.22], [7.9, 4.51, 0.63], [4.39, 0.43, 7.76], [4.92, 9.66, 6.77], [10.98, 3.75, 6.82], [8.73, 6.87, 8.48], [9.38, 11.07, 8.51], [10.0, 11.12, 3.76], [9.29, 3.41, 10.35], [5.04, 6.12, 2.94], [10.0, 1.71, 1.62], [7.2, 4.79, 3.26], [2.24, 8.39, 7.59], [10.16, 2.45, 4.46], [7.34, 7.21, 1.1], [0.04, 7.23, 10.81], [2.26, 7.45, 4.05], [3.03, 1.68, 10.34], [5.51, 2.32, 10.01], [7.13, 4.26, 9.01], [5.89, 2.6, 0.88], [2.6, 4.58, 11.22], [5.79, 6.9, 6.68], [6.9, 10.57, 5.48], [0.66, 11.29, 2.07], [11.18, 1.53, 9.33], [6.66, 7.77, 4.34], [7.64, 10.59, 0.64], [2.48, 7.08, 9.97], [2.55, 10.6, 5.73], [5.82, 6.88, 9.51], [7.05, 1.32, 6.93], [1.94, 2.95, 6.43], [8.88, 9.05, 10.28], [3.89, 6.94, 0.4], [3.73, 10.25, 9.64], [0.39, 6.3, 8.01], [3.92, 1.32, 5.09]]}}, "density": {"method": "The volume that VASP's r²SCAN+rVV10 gave after the learned potential's quench.", "known_error": "It was 4% from the measured density (root mean square) in 45 oxide glasses and dense films.", "g_per_cm3": 7.49}, "thermal_conductivity": {"method": "Calculated by the harmonic theory of Allen and Feldman, in r²SCAN+rVV10 without spin, by our plane-wave PAW DFT code. That relaxed the cell's atoms again at its volume, to 0.003 eV/Å, and found its force constants by perturbation theory, at 500 eV and Γ. They were interpolated to 4×4×4 wavevectors, with the long-ranged forces of the Born charges. A mode's diffusivity sums its couplings to the others by the heat flux, and we gave that sum's delta function a Gaussian's standard deviation of 0.91 meV, which is four spacings of the lower half of the modes. The modes have Bose–Einstein statistics, and the structure is frozen at every temperature. Anharmonicity, the long free paths of sound waves, any electrons' heat and a film's interfaces are left out.", "known_error": "It usually reads low, and it failed its check on films. For about 55 bulk oxide glasses at room temperature, it gave a median 0.8 of the measured value, and 0.65 to 1.1 for eight in ten. About a quarter of those were measured as diffusivities, which we multiplied by our own heat capacities. For 19 oxide and nitride films the median was 0.8 too, but that range was 0.5 to 1.6, and it predicted the changes between one laboratory's films no better than assuming none. In–Zn and In–Ga–Zn oxides read 0.45 to 0.75, and no oxide of Hf or Zr could be checked. Other temperatures are nearly unchecked, and the cold values can be much lower still, as Si₃N₄'s was at 100 K.", "at_300_k_w_per_m_k": 0.568, "along_x_y_and_z_at_300_k_w_per_m_k": [0.557, 0.551, 0.594], "by_temperature_w_per_m_k": {"100 K": 0.328, "150 K": 0.42, "200 K": 0.487, "250 K": 0.535, "300 K": 0.568, "400 K": 0.608, "500 K": 0.63, "600 K": 0.643}}, "dielectric_response": {"method": "Perturbation theory in r²SCAN+rVV10 by our DFT code, on a shifted 2×2×2 mesh, with the ions' part from the harmonic modes at Γ. One soft mode can dominate that part in a cell.", "known_error": "These weren't themselves checked against measurements. In 356 oxide cells both constants were a median 2% above those of a method in VASP, whose static constant erred by about 25% against measured oxides. That one was 1.6 to 1.8 times too high for five of nine films with much La or Zr, and only 0.4 to 0.6 of the four highest measured constants, those of Nb₂O₅, SrTa₂O₆, LaLuO₃ and a bismuth borate.", "electronic_dielectric_constant": 3.78, "static_dielectric_constant": 16.6, "mean_born_charges_e": {"Ba": 2.78, "Hf": 4.51, "O": -2.38}}, "run_times": ["r²SCAN+rVV10 relaxation, perturbation theory with a field and Allen–Feldman sums in our DFT code (99 atoms): 939 s on 16 vCPUs (AMD EPYC)."]}